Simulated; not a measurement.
{"formula": "Mn(NH3)2I2", "space_group": "C2/m", "property": "electric field gradients and quadrupole couplings", "method": {"name": "r²SCAN+U+rVV10 (U = 1.7 eV on Mn)", "program": "dft", "known_error": "In our tests on 74 crystals, none a known magnet or with a U, 83 quadrupole couplings lay typically 10% from the measured ones, but small ones can be far off, and in four salts with nearly degenerate d orbitals Fe's Mössbauer splittings were mostly 1.6 to 3 times too large."}, "notes": ["The gradients are for atoms at rest. Vzz is the tensor's principal value of largest size. A coupling is the size of eQVzz/h, for the isotope's tabulated quadrupole moment Q (Stone, IAEA, INDC(NDS)-0833, 2021). A site's number counts its element's sites in the structure's order.", "Spin–orbit coupling is left out, which can move the gradients at and beside I. In our tests it moved some heavy elements' by next to nothing, and Bi's in Bi₂Se₃ by over half.", "The gradients are those of the magnetic state, whose order, uneven filling of the orbitals or slight distortion can give a site a gradient or an asymmetry that the structure's symmetry forbids. Where it makes a site's atoms differ, the largest is given. An NQR line leaves out the hyperfine field of that order, which would split it.", "Our tests had no ²H, and no ¹⁴N in a molecule. Where water or a CH₃, NH₃ or NH₄ group turns, a measured coupling is an average, and can be far smaller.", "The remaining notes are on the crystal's structure and ground state.", "In our tests on oxides, the gap in r²SCAN with a U missed measured ones by 0.5 eV on average, and was about as often too wide as too narrow.", "r²SCAN+U+rVV10 can choose the wrong magnetic order, or give one to a crystal that really has none."], "values": {"sites": {"Mn": {"Vzz_1e21_V_per_m2": -10.1, "asymmetry": 0.02, "isotope": "55Mn", "quadrupole_coupling_size_MHz": 80.5, "highest_NQR_line_MHz": 24.1}, "N": {"Vzz_1e21_V_per_m2": -5.58, "asymmetry": 0.03, "isotope": "14N", "quadrupole_coupling_size_MHz": 2.76, "highest_NQR_line_MHz": 2.09}, "H1": {"Vzz_1e21_V_per_m2": 3.54, "asymmetry": 0.07, "isotope": "2H", "quadrupole_coupling_size_MHz": 0.244, "highest_NQR_line_MHz": 0.188}, "H2": {"Vzz_1e21_V_per_m2": 3.42, "asymmetry": 0.08, "isotope": "2H", "quadrupole_coupling_size_MHz": 0.236, "highest_NQR_line_MHz": 0.182}, "I": {"Vzz_1e21_V_per_m2": -14.1, "asymmetry": 0.18, "Vzz_axis": "along a", "isotope": "127I", "quadrupole_coupling_size_MHz": 235, "highest_NQR_line_MHz": 70.0}}}, "structure": {"cell": {"a": 8.906, "b": 8.717, "c": 4.28, "beta": 90.82}, "sites": [["Mn", "2a", 0, 0, 0], ["N", "4i", 0.2437, 0, 0.0027], ["H", "4i", 0.2883, 0, 0.785], ["H", "8j", 0.2117, 0.4068, 0.8854], ["I", "4h", 0, 0.239, 0.5]], "relaxed_in": "r²SCAN+U+rVV10 (U = 1.7 eV on Mn)", "starting_structure": "a guess, made by putting other elements into another crystal's structure, and relaxing or resizing it with learned potentials"}, "ground_state": {"method": "r²SCAN+U+rVV10", "program": "dft", "energy_above_hull_meV_per_atom": 0, "magnetic_order": "antiferromagnetic"}, "notes_on_the_results": {"notes": ["By Löwdin's projections, I's p orbital along the axis of Vzz holds 1.93 electrons, and the two across it 1.86 each on average. These counts move charge from anions to cations, so they compare only between sites with like neighbours, and to about 0.03 electron. In our tests an imbalance of under 0.2 electron followed the gradient poorly.", "The remaining notes are on the crystal's structure and ground state.", "The crystal's relaxation began in space group C2 with 11 atoms in the primitive cell, and ended within 0.03 Å of the higher symmetry of space group C2/m."]}, "run_times": {"this_property": ["r²SCAN+U+rVV10 single point with electric field gradients (22 atoms, 108 k-points, spin-polarised): 43 s on 16 vCPUs (Intel Xeon).", "r²SCAN+U+rVV10 single point (22 atoms, 108 k-points, spin-polarised): 35 s on 16 vCPUs (Intel Xeon).", "Together these used 21 vCPU-minutes."]}}